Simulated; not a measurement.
{"formula": "La3Co", "space_group": "Pnma", "property": "magnetic ground state among collinear orders", "method": {"name": "r²SCAN", "program": "dft", "known_error": "On metals of V to Ni other than oxides and halides in our tests, it told rightly whether a magnet has a net moment or is an antiferromagnet in 82 of 96, made strong magnets' net moments 14% too large on average, and gave moments to 13 of 22 that have no magnetic order. Its competing phases and elements may have used one too. Put on one zero, their energies agreed within 0.13 meV per atom in nine of ten, but about one magnetic run in fifty ended in another state."}, "notes": ["The moments are spins alone, and a site's is that within a sphere whose radius is about 0.4 of its atom's shortest bond.", "A label such as La2 counts that element's sites, in the structure's order.", "The polarisation is averaged over about 0.1 eV.", "r²SCAN puts the magnetic metals Cr, Fe and Co too low in energy beside many of their compounds, so one that has been made can seem unstable, most of all where that element is among its competing phases."], "caution": "Some of these results are doubtful; see the notes after them.", "structure": {"cell": {"a": 7.027, "b": 10.043, "c": 6.788}, "sites": [["La", "4c", 0.0777, 0.25, 0.1294], ["La", "8d", 0.1451, 0.0681, 0.672], ["Co", "4c", 0.3658, 0.25, 0.9526]], "relaxed_in": "r²SCAN", "starting_structure": "a calculated one from the Materials Project"}, "values": {"magnetic_order": "ferromagnetic", "kind_of_order_is_decided_in_this_method": true, "net_moment_μB_per_formula_unit": 0.45, "magnetisation_T": 0.044, "site_moments_μB": {"La2": 0.03, "Co": 0.08}, "spin_polarisation_at_fermi_level_percent": 25, "list_of_orders": [{"order": "parallel spins", "energy_meV_per_magnetic_atom": 0}, {"order": "no moments", "energy_meV_per_magnetic_atom": 16.8}]}, "ground_state": {"method": "r²SCAN", "program": "dft", "energy_above_hull_meV_per_atom": 29}, "notes_on_the_results": {"notes": ["By their coarse meshes of k-points, the list's energies can be several meV off.", "DFT often gives a metal weak moments that the real one lacks, so this one's may not be real.", "This is the lowest state found from ten collinear starts. The list's distances and energies, per Co, are from rougher runs with fewer k-points, on the structure relaxed from parallel spins. With the two compared states relaxed and with the full k-points, the best other state lies 9.8 meV per Co higher. Most of the moment lies outside the spheres of the atoms that count as magnetic, so these energies aren't couplings between those atoms' spins."]}}